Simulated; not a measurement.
{"formula": "Sr2MgPt4Si3", "space_group": "P-4m2", "property": "orbital make-up of the electronic states", "method": {"name": "r²SCAN, with Löwdin's projections of the states", "program": "our DFT code", "known_error": "In our tests on 61 crystals, our DFT code and VASP agreed within 0.05 eV on a centre and 1 point on a share nine times in ten, but another choice of orbitals often changes a share by 10 to 60% of itself, and typically moves a centre by 0.1 eV, or by 0.3 for an early metal's d and 0.7 for a metal's p."}, "notes": ["Our DFT code projects the states on free atoms' orbitals, made orthogonal by Löwdin's method, and our own script averages over energy, so counts and shares are approximate.", "A shell's centre is the mean energy of the middle 80% of its filled states, over all its element's atoms, and its marks are the means around their 10% and 90% points. Its count includes its share of the bonds, so a formally empty shell has one too.", "Energies are from the Fermi level, and states are counted down to −12 eV, or −17 for Si 3p. A shell may have gaps between its marks, so its centre is a mean and needn't be a level. Weight in a distant band can pull a mark far out, and the centre too.", "Densities of states are of both spins, and are converged to about 5%, except beside narrow peaks and in dips. Those at the Fermi level are averaged over about 0.1 eV, so beside a steep edge they take in its tail.", "The rest of the states lies in shells that aren't named, such as most elements' outer s, or in no orbital, as between the atoms. Most metals' empty p shells aren't projected on, so their neighbours' counts and shares take in part of that weight.", "The empty d shell of Sr is projected on for the shares, and not for the counts.", "The d shell of Sr is wide enough to take in part of the neighbours' states, so its weight at the Fermi level can be too high.", "These states are calculated without spin–orbit coupling, which would split Pt 5d."], "structure": {"cell": {"a": 4.329, "c": 10.092}, "sites": [["Sr", "2g", 0, 0.5, 0.2525], ["Mg", "1a", 0, 0, 0], ["Pt", "1c", 0.5, 0.5, 0.5], ["Pt", "1d", 0, 0, 0.5], ["Pt", "2g", 0, 0.5, 0.8614], ["Si", "1b", 0.5, 0.5, 0], ["Si", "2g", 0, 0.5, 0.6216]], "relaxed_in": "r²SCAN", "starting_structure": "a calculated one from the Alexandria database"}, "values": {"filled_shells": {"Pt 5d": {"electrons_per_atom": 9.2, "centre_eV": -3.89, "lower_mark_eV": -5.6, "upper_mark_eV": -2.2}, "Si 3p": {"electrons_per_atom": 3.1, "centre_eV": -3.72, "lower_mark_eV": -6.2, "upper_mark_eV": -0.4}}, "states_at_the_fermi_level_per_eV_per_atom": 0.54, "mean_states_per_eV_per_atom_in_ranges_from_the_fermi_level": {"−1.5 to 0 eV": 0.41, "−0.3 to 0 eV": 0.54, "0 to 0.3 eV": 0.47, "0 to 1.5 eV": 0.39}, "shares_at_the_fermi_level_percent": {"Si 3p": 36, "Pt 5d": 26, "Sr 4d": 20, "the rest": 18}, "states_at_the_fermi_level_per_eV_per_atom_of_its_element": {"Sr 4d": 0.54, "Pt 5d": 0.34, "Si 3p": 0.65}}, "ground_state": {"method": "r²SCAN", "program": "our DFT code", "energy_above_hull_meV_per_atom": 52, "magnetic_order": "none"}, "notes_on_the_results": {"notes": ["Within 1.5 eV of the Fermi level the density of states, per eV and atom and averaged over about 0.1 eV, is highest (0.55) at −0.50 eV. Within 1.5 eV of the Fermi level it is lowest (0.26) at −1.45 eV."]}, "run_times": {"this_property": ["Our DFT code, r²SCAN single point with density of states, 2 runs (10 atoms, 256 k-points, 1,575-point k-mesh for the density of states): 22 to 27 s each on 16 vCPUs (AMD EPYC).", "Of these, the runs added for the analysis of the shells (methods run: r²SCAN) used 5.9 vCPU-minutes.", "Of these, the runs added for the analysis of the Fermi level (methods run: r²SCAN) used 7.2 vCPU-minutes.", "A calculation may also rest on runs that weren't added for it."]}}